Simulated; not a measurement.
{"formula": "Na2CuHgCl6", "space_group": "P1", "property": "magnetic ground state among collinear orders", "method": {"name": "r²SCAN+rVV10", "program": "dft", "known_error": "On insulators without a U in our tests, it told rightly whether a magnet has a net moment or is an antiferromagnet in 124 of 135, missed measured ordered moments by 0.4 μB on average, and gave an order to 9 of 22 that really have none. Its competing phases and elements may have used any of our builds. Put on one zero, their energies agreed within 0.13 meV per atom in nine of ten, but about one magnetic run in fifty ended in another state."}, "notes": ["The moments are spins alone, and a site's is that within a sphere whose radius is about 0.4 of its atom's shortest bond.", "A label such as Cl1 counts that element's sites, in the structure's order.", "The values with spin–orbit coupling rest on a further run, with no atom moved and the spins started along c. All the others leave it out.", "r²SCAN binds monovalent Cu in halides too weakly against divalent Cu and the metal, by 0.3 to 0.5 eV for each Cu atom in our tests against measurement. So it makes the real CuCl, CuBr and CuI unstable, and halides with less Cu too stable.", "Without a U, the gap in r²SCAN+rVV10 of a compound with moments on an open d shell can be several times too narrow."], "caution": "Some of these results are doubtful; see the notes after them.", "structure": {"cell": {"a": 6.522, "b": 6.705, "c": 6.95, "alpha": 66.38, "beta": 63.89, "gamma": 64}, "sites": [["Na", "1a", 0, 0, 0], ["Na", "1a", 0.4656, 0.5218, 0.5264], ["Cu", "1a", 0.6779, 0.6829, 0.9419], ["Hg", "1a", 0.187, 0.2007, 0.4152], ["Cl", "1a", 0.3216, 0.604, 0.164], ["Cl", "1a", 0.4065, 0.0951, 0.6625], ["Cl", "1a", 0.5908, 0.895, 0.1767], ["Cl", "1a", 0.7666, 0.4401, 0.7421], ["Cl", "1a", 0.9164, 0.2946, 0.2247], ["Cl", "1a", 1.0141, 0.7896, 0.7188]], "relaxed_in": "r²SCAN+rVV10", "starting_structure": "a calculated one from the Alexandria database"}, "values": {"magnetic_order": "antiferromagnetic", "kind_of_order_is_decided_in_this_method": true, "net_moment_μB_per_formula_unit": 0.0, "site_moments_μB": {"Cu": [0.57, -0.57], "Cl1": [0.08, -0.08], "Cl3": [0.08, -0.08], "Cl4": [0.08, -0.08], "Cl6": [0.08, -0.08]}, "with_spin_orbit": {"sizes_of_spin_moments_μB": {"Cu": 0.57}}, "without_it_on_the_same_k_points": {"sizes_of_spin_moments_μB": {"Cu": 0.57}}, "list_of_orders": [{"order": "the ground state's order (spins opposed in all of the Cu–Cu pairs at 6.52 Å, none at 6.70 Å and none at 6.95 Å)", "energy_meV_per_magnetic_atom": -0.9}, {"order": "spins opposed in none of the Cu–Cu pairs at 6.52 Å, all at 6.70 Å and none at 6.95 Å", "energy_meV_per_magnetic_atom": -0.7}, {"order": "spins opposed in all of the Cu–Cu pairs at 6.52 Å, all at 6.70 Å and all at 6.95 Å", "energy_meV_per_magnetic_atom": -0.6}, {"order": "spins opposed in none of the Cu–Cu pairs at 6.52 Å, none at 6.70 Å and all at 6.95 Å", "energy_meV_per_magnetic_atom": -0.5}, {"order": "parallel spins", "energy_meV_per_magnetic_atom": 0}]}, "ground_state": {"method": "r²SCAN+rVV10", "program": "dft", "energy_above_hull_meV_per_atom": 38}, "notes_on_the_results": {"notes": ["By their coarse meshes of k-points, the list's energies can be several meV off.", "Spins are opposed in all of the Cu–Cu pairs at 6.52 Å and in none at 6.70 Å. The spins form alternating (100) layers, 5.6 Å apart. With its spins parallel, the net moment is 1.00 μB per formula unit, which counts the spin outside the spheres too.", "This is the lowest state found from nine collinear starts. The list's distances and energies, per Cu, are from rougher runs with fewer k-points, on the structure relaxed from parallel spins. With the full k-points, and relaxed only where that promised a gain, this state lies 0.8 meV per Cu below parallel spins. Relaxing this order promised next to no gain, so its structure is the one to which the parallel start relaxed. The list leaves out further states, from +0.9 up."]}}